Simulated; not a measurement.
{"material": "HfO2 with Ce on 12.5% of the cation sites, as a (001) film at +2% biaxial strain", "series": ["HfO2 with n Ce on cation sites, in a cell of 32 formula units, as a (001) film at +2% strain: the number n changes", "Fluorite oxides with 4 Ce on cation sites, in a cell of 32 formula units, as a (001) film at +2% strain: the host changes", "HfO2 with 4 X on cation sites, in a cell of 32 formula units, as a (001) film at +2% strain: the element X changes", "HfO2 with 4 Ce on cation sites, in a cell of 32 formula units, as a (001) film: the strain changes"], "method": "Plane-wave PAW DFT in our DFT code, with static nuclei, in a neutral periodic cell of 32 formula units, Hf28Ce4O64. Structures were searched with the learned potential PET-MAD, which also proposed the steps, and relaxed on r²SCAN+rVV10's forces at the k-point (¼, ¼, ¼). Values in r²SCAN, PBEsol and LDA are each relaxed again in that functional, on its own lattice, and HSE06's are single points on the r²SCAN+rVV10 structures. Energies, gaps and charges are taken on four k-points that include Γ, after a search for lower electronic states, which also tries spin in the main method, and in the others if the gap is narrow. A gap is between the last filled and the first empty level there, a defect's included. The smooth cutoff is centred at 570 eV, or 510 eV in HSE06. The film is a bulk cell with no surfaces, whose plane is held at this strain from the same composition's stress-free polar phase (positive is tensile). It can stretch and shear out of that plane. The polar phase's long axis is a, its polar and spacer layers alternate along b, and its polar axis is c. Space groups are those of the pure oxides. Each phase was tested for a plateau by relaxing its atoms further, towards 0.001 eV/Å, and then its cell if they moved, and any fall of over 0.5 meV per formula unit was kept. The cations are in one fixed quasi-random arrangement. Coordinations are Hoppe's effective ones, with their weighted bond lengths. The search for the tetragonal phase leans against forms in which Hf and Zr lose their eighth bond, and of two searches for a sevenfold phase, one that keeps it whole is preferred to one that half collapses. Each rival phase is clamped to the same plane, in the lowest of the orientations that fit it best. The polar phase has the film's named orientation, and is listed again in its own lowest one, which is the fair match for its rivals. Lattices are in the first one's axes. The orientations that are tried follow the pure phase's shape and symmetry, so with dopants or vacancies an untried one can lie lower. The other methods keep the main one's orientations, which needn't be their lowest, as the functionals differ in how far they favour a denser one. A phase that wasn't found may last in an orientation that fits less well. Two cells' levels are lined up by the mean electrostatic potential at their O atoms. There is no vibrational, surface or interface energy.", "known_errors": ["The checks against measurements give mean differences, for r²SCAN+rVV10 unless another method is named. Our marks were set beforehand. A value's is in brackets, and changes between compositions or stresses have to be within 50% of their size, with 80% going the right way.", "The polar phase's lattice constants, against measured ones of HfO2 with Ce, Y or Zr and of ZrO2: 0.6% off on 16 values (mark 1%). This met our marks.", "The HSE06 gap, against a film of Hf0.5Zr0.5O2: 6% too high on 1 value (mark 10%). This met our marks.", "The tetragonal phase's energy over the monoclinic's at 0 K, against the heats of that change in hot HfO2 and ZrO2: 28% too high on 2 values (mark 30%); the change is 98% off. This missed our marks.", "Whether the dopants with which one lab found a high remanent polarisation (Y, La, Sr, Ba, Nd, Sm and Er) favour polar over monoclinic HfO2, at 6.25%, more than those with a low one (Al, Ga, In, Mg, Co and Ni): 42 of 42 pairs go the right way. This met our marks. The order within either group wasn't tested.", "Which way HfO2's phases move with more Y, Sr, Ba, Mg or Ce, against experiment: 5 of 6 go the right way. This met our marks. The wrong one is Mg's.", "Other dopants weren't checked, nor the effects of vacancies or strain.", "VASP's r²SCAN+rVV10 differs by 6% on 23 energies (of 36 meV per formula unit on average).", "In undoped crystals, on 33 energies (of 47 meV per formula unit on average), the differences from the RPA are 6% for r²SCAN+rVV10, 33% for r²SCAN, 13% for PBEsol, 35% for LDA and 50% for HSE06.", "A doped cell's stress-free phases are searched twice, the second time harder. So a lower form may remain.", "Another quasi-random arrangement of the dopants changed 84 energies between phases by 24% on average, and 28 meV per formula unit at most."], "doubts": ["Some of these results are doubtful; see the notes after them."], "energy_over_the_polar_phase_meV_per_formula_unit": {"monoclinic (P2₁/c)": {"r²SCAN+rVV10": -47.4, "r²SCAN": -65.1, "PBEsol": -64.7, "LDA": -52.2, "HSE06": -72.8, "methods_agree_on_the_sign": "yes"}, "antipolar orthorhombic (Pbca)": {"r²SCAN+rVV10": -15.2, "r²SCAN": -8.2, "PBEsol": -12.4, "LDA": -16.3, "HSE06": -3.8, "methods_agree_on_the_sign": "yes"}, "tetragonal (P4₂/nmc)": {"r²SCAN+rVV10": 6.8, "r²SCAN": -9.6, "PBEsol": -11.9, "LDA": 2.6, "HSE06": -15.6, "methods_agree_on_the_sign": "no"}, "best-oriented polar": {"r²SCAN+rVV10": -13.7, "r²SCAN": -14.0, "PBEsol": -12.6, "LDA": -12.4, "HSE06": -11.5, "methods_agree_on_the_sign": "yes"}}, "lowest_of_these": {"r²SCAN+rVV10": "monoclinic", "r²SCAN": "monoclinic", "PBEsol": "monoclinic", "LDA": "monoclinic", "HSE06": "monoclinic"}, "changes": {"from": "HfO2 with Ce on 12.5% of the cation sites, as a (001) film at 0% biaxial strain", "the monoclinic (P2₁/c) phase's energy over that of the polar phase in the film's named orientation, in meV per formula unit": {"r²SCAN+rVV10": -40.6, "r²SCAN": -43.4, "PBEsol": -40.6, "LDA": -40.8, "HSE06": -42.4, "methods_agree_on_the_sign": "yes"}, "the antipolar orthorhombic (Pbca) phase's energy over that of the polar phase in the film's named orientation, in meV per formula unit": {"r²SCAN+rVV10": -7.3, "r²SCAN": -4.3, "PBEsol": -7.1, "LDA": -9.4, "HSE06": -0.4, "methods_agree_on_the_sign": "too close to tell"}, "the tetragonal (P4₂/nmc) phase's energy over that of the polar phase in the film's named orientation, in meV per formula unit": {"r²SCAN+rVV10": -46.7, "r²SCAN": -62.5, "PBEsol": -58.9, "LDA": -40.8, "HSE06": -67.7, "methods_agree_on_the_sign": "yes", "note": "In the other case the tetragonal cell has lost many of its eighth bonds."}, "the best-oriented polar phase's energy over that of the polar phase in the film's named orientation, in meV per formula unit": {"r²SCAN+rVV10": -13.7, "r²SCAN": -14.0, "PBEsol": -12.6, "LDA": -12.4, "HSE06": -11.5, "methods_agree_on_the_sign": "yes"}, "the polar phase's gap, in eV": {"r²SCAN+rVV10": -0.11, "r²SCAN": -0.1, "PBEsol": -0.1, "LDA": -0.11, "HSE06": -0.15, "methods_agree_on_the_sign": "yes"}, "the polar phase's last filled and first empty levels, in eV": {"HSE06": [-0.04, -0.19]}}, "phases": {"polar orthorhombic (Pca2₁)": {"search": "PET-MAD relaxed 17 starts, of which 17 kept this phase, and r²SCAN+rVV10 refined 1.", "r²SCAN+rVV10": {"a_b_c_A": [5.378, 5.174, 5.043], "angles_deg": [89.7, 89.9, 90.0], "volume_per_cation_site_A3": 35.08, "by_element": {"Ce": {"coordination": 6.7, "bond_A": 2.283, "bader_charge_e": 2.42}, "Hf": {"coordination": 6.6, "bond_A": 2.146, "bader_charge_e": 2.73}, "O": {"coordination": 3.3, "bond_A": 2.158, "bader_charge_e": -1.35}}, "mean_anion_shifts_from_fluorite_A": {"tetragonal_along_a": 0.368, "polar_along_c": 0.249, "antipolar_along_c": 0.262}, "mean_stress_in_the_plane_GPa": 8.0, "rms_shift_from_the_pure_phase_A": 0.1}, "r²SCAN": {"a_b_c_A": [5.395, 5.187, 5.064], "angles_deg": [89.7, 89.9, 90.0]}, "PBEsol": {"a_b_c_A": [5.371, 5.173, 5.038], "angles_deg": [89.7, 89.9, 90.0]}, "LDA": {"a_b_c_A": [5.322, 5.133, 4.99], "angles_deg": [89.7, 89.9, 90.0]}, "gap_eV": {"r²SCAN+rVV10": 2.19, "r²SCAN": 2.16, "PBEsol": 1.92, "LDA": 1.97, "HSE06": 3.74}}, "monoclinic (P2₁/c)": {"search": "PET-MAD relaxed 18 starts, of which 18 kept this phase, and r²SCAN+rVV10 refined 2.", "r²SCAN+rVV10": {"a_b_c_A": [5.378, 5.174, 5.171], "angles_deg": [90.0, 99.2, 90.0], "volume_per_cation_site_A3": 35.52, "by_element": {"Ce": {"coordination": 6.6, "bond_A": 2.252, "bader_charge_e": 2.41}, "Hf": {"coordination": 6.7, "bond_A": 2.13, "bader_charge_e": 2.72}, "O": {"coordination": 3.4, "bond_A": 2.143, "bader_charge_e": -1.34}}, "mean_stress_in_the_plane_GPa": 0.3}, "r²SCAN": {"a_b_c_A": [5.395, 5.187, 5.185], "angles_deg": [90.0, 99.3, 90.0]}, "PBEsol": {"a_b_c_A": [5.371, 5.173, 5.173], "angles_deg": [90.0, 99.6, 90.0]}, "LDA": {"a_b_c_A": [5.322, 5.133, 5.131], "angles_deg": [90.0, 99.6, 90.0]}, "gap_eV": {"r²SCAN+rVV10": 2.36, "r²SCAN": 2.33, "PBEsol": 2.09, "LDA": 2.14, "HSE06": 3.93}, "last_filled_and_first_empty_levels'_shifts_from_the_polar_phase_eV": {"HSE06": [0.04, 0.23]}}, "antipolar orthorhombic (Pbca)": {"search": "PET-MAD relaxed 18 starts, of which 18 kept this phase, and r²SCAN+rVV10 refined 2.", "r²SCAN+rVV10": {"a_b_c_A": [5.378, 5.174, 4.972], "angles_deg": [89.7, 89.9, 90.0], "volume_per_cation_site_A3": 34.59, "by_element": {"Ce": {"coordination": 6.8, "bond_A": 2.28, "bader_charge_e": 2.41}, "Hf": {"coordination": 6.8, "bond_A": 2.152, "bader_charge_e": 2.73}, "O": {"coordination": 3.4, "bond_A": 2.162, "bader_charge_e": -1.35}}, "mean_stress_in_the_plane_GPa": 7.3}, "r²SCAN": {"a_b_c_A": [5.395, 5.187, 4.989], "angles_deg": [89.7, 89.9, 90.0]}, "PBEsol": {"a_b_c_A": [5.371, 5.173, 4.972], "angles_deg": [89.7, 89.9, 90.0]}, "LDA": {"a_b_c_A": [5.322, 5.133, 4.93], "angles_deg": [89.7, 89.9, 90.0]}, "gap_eV": {"r²SCAN+rVV10": 2.32, "r²SCAN": 2.26, "PBEsol": 2.03, "LDA": 2.07, "HSE06": 3.86}, "last_filled_and_first_empty_levels'_shifts_from_the_polar_phase_eV": {"HSE06": [-0.09, 0.03]}}, "tetragonal (P4₂/nmc)": {"search": "PET-MAD relaxed 17 starts, of which 17 kept this phase, and r²SCAN+rVV10 refined 1.", "r²SCAN+rVV10": {"a_b_c_A": [5.378, 5.174, 5.144], "angles_deg": [90.0, 98.2, 90.0], "volume_per_cation_site_A3": 35.42, "by_element": {"Ce": {"coordination": 6.5, "bond_A": 2.254, "bader_charge_e": 2.41}, "Hf": {"coordination": 6.5, "bond_A": 2.124, "bader_charge_e": 2.72}, "O": {"coordination": 3.3, "bond_A": 2.138, "bader_charge_e": -1.34}}, "mean_stress_in_the_plane_GPa": 0.6, "rms_shift_from_the_pure_phase_A": 0.4, "share_of_Hf_and_Zr_with_eight_bonds_of_those_that_vacancies_allow": 0.0}, "r²SCAN": {"a_b_c_A": [5.395, 5.187, 5.164], "angles_deg": [90.0, 98.4, 90.0]}, "PBEsol": {"a_b_c_A": [5.371, 5.173, 5.151], "angles_deg": [90.0, 98.8, 90.0]}, "LDA": {"a_b_c_A": [5.322, 5.133, 5.102], "angles_deg": [90.0, 98.6, 90.0]}, "gap_eV": {"r²SCAN+rVV10": 2.41, "r²SCAN": 2.39, "PBEsol": 2.12, "LDA": 2.15, "HSE06": 3.97}, "last_filled_and_first_empty_levels'_shifts_from_the_polar_phase_eV": {"HSE06": [-0.07, 0.16]}}, "non-polar orthorhombic (Pbcn)": {"search": "PET-MAD relaxed 2 starts, of which 0 kept this phase, and r²SCAN+rVV10 refined 1.", "not_found": "In r²SCAN+rVV10 it relaxed to a structure nearer to the polar phase. It ended 0.11 Å rms from the pure polar phase, with 0 atoms over 0.7 Å from its sites, and 10% of the way to the Pbcn phase. That end lies at -13.7 meV per formula unit from the polar phase."}, "best-oriented polar": {"search": "PET-MAD relaxed 18 starts, of which 18 kept this phase, and r²SCAN+rVV10 refined 2.", "r²SCAN+rVV10": {"a_b_c_A": [5.378, 5.174, 5.014], "angles_deg": [89.6, 90.0, 90.0], "volume_per_cation_site_A3": 34.88, "by_element": {"Ce": {"coordination": 6.7, "bond_A": 2.28, "bader_charge_e": 2.42}, "Hf": {"coordination": 6.6, "bond_A": 2.142, "bader_charge_e": 2.73}, "O": {"coordination": 3.3, "bond_A": 2.153, "bader_charge_e": -1.35}}, "mean_stress_in_the_plane_GPa": 5.9}, "r²SCAN": {"a_b_c_A": [5.395, 5.187, 5.03], "angles_deg": [89.6, 90.0, 90.0]}, "PBEsol": {"a_b_c_A": [5.371, 5.173, 5.01], "angles_deg": [89.6, 90.0, 90.0]}, "LDA": {"a_b_c_A": [5.322, 5.133, 4.966], "angles_deg": [89.6, 90.0, 90.0]}, "gap_eV": {"r²SCAN+rVV10": 2.23, "r²SCAN": 2.2, "PBEsol": 1.96, "LDA": 2.0, "HSE06": 3.8}, "last_filled_and_first_empty_levels'_shifts_from_the_polar_phase_eV": {"HSE06": [-0.01, 0.06]}}}, "r²SCAN+rVV10_structure_of_the_polar_phase": {"cell_A": [[10.755, 0.0, 0.0], [0.0, 10.349, 0.0], [0.012, 0.058, 10.086]], "fractional_positions": {"Ce": "0.0089 0.0001 0.0040; 0.2397 0.5009 0.2520; 0.5102 0.5021 0.5039; 0.4910 0.7525 0.7560", "Hf": "0.0143 0.0075 0.4992; 0.9824 0.2450 0.2530; 0.9835 0.2453 0.7505; 0.0148 0.5084 0.9964; 0.0143 0.5081 0.5033; 0.9834 0.7383 0.2508; 0.9842 0.7408 0.7447; 0.2351 0.0071 0.2517; 0.2306 0.0105 0.7487; 0.2638 0.2392 0.9928; 0.2650 0.2383 0.5004; 0.2328 0.5105 0.7500; 0.2663 0.7422 0.0051; 0.2638 0.7491 0.5023; 0.5187 0.0091 0.0007; 0.5161 0.0134 0.4943; 0.4832 0.2372 0.2416; 0.4842 0.2396 0.7515; 0.5163 0.5029 0.0018; 0.4869 0.7474 0.2519; 0.7349 0.0085 0.2501; 0.7351 0.0115 0.7454; 0.7661 0.2460 0.0022; 0.7690 0.2430 0.4992; 0.7350 0.5095 0.2493; 0.7380 0.5045 0.7521; 0.7654 0.7371 0.9978; 0.7668 0.7444 0.4973", "O": "0.1415 0.1415 0.1261; 0.1109 0.1425 0.3741; 0.1368 0.1419 0.6227; 0.1164 0.1481 0.8697; 0.0626 0.4037 0.1715; 0.1752 0.4038 0.4393; 0.0674 0.4104 0.6817; 0.1826 0.4081 0.9283; 0.1298 0.6481 0.1202; 0.1077 0.6435 0.3782; 0.1351 0.6448 0.6238; 0.1104 0.6388 0.8705; 0.0732 0.9038 0.1910; 0.1819 0.9130 0.4322; 0.0643 0.9097 0.6779; 0.1847 0.9016 0.9207; 0.3887 0.1023 0.1201; 0.3625 0.1077 0.3710; 0.3889 0.1145 0.6193; 0.3617 0.1078 0.8692; 0.3220 0.3314 0.1641; 0.4176 0.3408 0.4068; 0.3234 0.3484 0.6696; 0.4324 0.3401 0.9248; 0.3972 0.6164 0.1228; 0.3627 0.6262 0.3753; 0.3734 0.6127 0.6283; 0.3588 0.6060 0.8811; 0.3168 0.8419 0.1822; 0.4344 0.8488 0.4285; 0.3147 0.8536 0.6715; 0.4270 0.8476 0.9406; 0.6372 0.1409 0.1211; 0.6116 0.1431 0.3696; 0.6402 0.1490 0.6213; 0.6105 0.1384 0.8719; 0.5661 0.4072 0.1776; 0.6850 0.4032 0.4218; 0.5742 0.4037 0.6902; 0.6829 0.4054 0.9307; 0.6406 0.6406 0.1255; 0.6192 0.6509 0.3721; 0.6480 0.6381 0.6257; 0.6190 0.6323 0.8807; 0.5723 0.9089 0.1756; 0.6835 0.9105 0.4243; 0.5711 0.9242 0.6695; 0.6771 0.8989 0.9162; 0.8812 0.1175 0.1310; 0.8619 0.1088 0.3764; 0.8894 0.1107 0.6246; 0.8547 0.1161 0.8714; 0.8169 0.3463 0.1769; 0.9324 0.3443 0.4260; 0.8218 0.3454 0.6727; 0.9317 0.3428 0.9256; 0.8864 0.6087 0.1232; 0.8622 0.6091 0.3732; 0.8890 0.6106 0.6229; 0.8636 0.6026 0.8737; 0.8241 0.8506 0.1663; 0.9311 0.8434 0.4250; 0.8167 0.8454 0.6727; 0.9266 0.8297 0.9186"}}, "notes_on_the_results": {"doubts": ["The cell that is listed as tetragonal is so only on average. It has distorted with the cell's own period, and only 0% of the Hf and Zr that could have eight bonds keep them. An undistorted tetragonal phase would lie higher."]}, "run_times": ["one phase's search with PET-MAD, and its r²SCAN+rVV10 relaxations in our DFT code, 5 runs (96 atoms): 233 to 681 s each on 4 vCPUs (AMD EPYC).", "one phase's search with PET-MAD, and its r²SCAN+rVV10 relaxations in our DFT code, 5 runs (96 atoms): 189 to 419 s each on 8 vCPUs (AMD EPYC).", "tighter r²SCAN+rVV10 relaxations of the phases in our DFT code, 6 runs (96 atoms): 81 to 124 s each on 8 vCPUs (AMD EPYC 9755, Intel Xeon, Intel Xeon 6975P-C).", "one phase's r²SCAN+rVV10 relaxations in our DFT code as a clamped film, with starts and steps from PET-MAD, 6 runs (96 atoms): 212 to 413 s each on 8 vCPUs (AMD EPYC, AMD EPYC 9755, Intel Xeon).", "r²SCAN+rVV10 single points in our DFT code, with a search for lower electronic states and Bader charges (96 atoms): 4,358 s on 8 vCPUs (Intel Xeon).", "the phases, bands and saddle relaxed again in r²SCAN, in our DFT code, with steps from PET-MAD (96 atoms): 5,075 s on 8 vCPUs (Intel Xeon).", "tighter r²SCAN relaxations of the phases in our DFT code (96 atoms): 563 s on 8 vCPUs (AMD EPYC 9755).", "r²SCAN single points in our DFT code, with a search for lower electronic states (96 atoms): 1,471 s on 8 vCPUs (AMD EPYC 9755).", "the phases, bands and saddle relaxed again in PBEsol, in our DFT code, with steps from PET-MAD (96 atoms): 3,743 s on 8 vCPUs (Intel Xeon).", "tighter PBEsol relaxations of the phases in our DFT code (96 atoms): 357 s on 8 vCPUs (AMD EPYC 9755).", "PBEsol single points in our DFT code, with a search for lower electronic states (96 atoms): 944 s on 8 vCPUs (AMD EPYC 9755).", "the phases, bands and saddle relaxed again in LDA, in our DFT code, with steps from PET-MAD (96 atoms): 2,995 s on 8 vCPUs (Intel Xeon).", "tighter LDA relaxations of the phases in our DFT code (96 atoms): 373 s on 8 vCPUs (AMD EPYC 9755).", "LDA single points in our DFT code, with a search for lower electronic states (96 atoms): 1,115 s on 8 vCPUs (AMD EPYC 9755).", "HSE06 single points in our DFT code, with a search for lower electronic states, 2 runs (96 atoms): 69 to 116 s each on one H100."]}